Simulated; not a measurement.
{"step": "Mo(C6H6)2* → Mo(C6H6)* + C6H6*", "abbreviations": {"C6H6": "benzene, C6H6"}, "face": "tetragonal MoSi₂(110)", "about": "Part of a network of reactions for the thermal atomic layer deposition of MoSi2 on itself. The slab was cut from the crystal at rev-vdW-DF2's lattice (a = 3.215, c = 7.867 Å), and is 6.8 Å thick, with its lowest 50% of atoms held and Mo and Si outermost. In rev-vdW-DF2 its surface energy is 8% above that of the lowest face that was tried, (112), at chemical potentials midway between those of the film's equilibria with its two neighbouring solids. In rev-vdW-DF2's tests of this slab with Cl, CO and an adatom, a finer k-mesh than the energies' moved an energy of adsorption by up to 0.005 eV (0.2%), a wider cell (where the site was the same) by 0.007 eV (0.3%), and more held layers by 0.04 eV (2.1%), where the percentages are of those energies' mean size. The film is taken to be this form of the crystal, though it may grow in another, or be amorphous.", "method": "Plane-wave PAW DFT in our DFT code. rev-vdW-DF2 made the structures and vibrations, from starts that learned potentials proposed, and r²SCAN+rVV10, optB88-vdW and RPBE are single points on those structures. optB88-vdW is close kin to rev-vdW-DF2, so their agreement shows little, and RPBE has no dispersion, so it binds large fragments too weakly. A star marks what is adsorbed. Each fragment is alone in its cell on a clean face, where a film that grows is crowded and rough. Energies are electronic, with no zero-point energy unless they say so. The slab is Mo36Si72, with its lowest 54 atoms held, in a cell of 1.61 nm² by 27.5 Å, with a dipole correction. Its k-mesh is 2×2 shifted for structures and 3×3 shifted for energies, which are extrapolated from a Gaussian smearing of 0.2 eV. Each energy had a search for lower electronic states. rev-vdW-DF2's also tested for a magnet, and the other methods have spin only where it found one. Wavenumbers are with the slab held still, so by the reduced mass the stretch of a bond to one of its atoms is too low, by up to about half where that atom is much the lighter. Reactants and products are each at their lowest found, and apart, from runs that aren't among those timed here. For a metal complex that any cycle doses, a whole silane, H2, O2, O3 and N2O, that is only among the forms in which it lands from the gas. Free molecules and solids were relaxed in rev-vdW-DF2 too, in cells and meshes of their own, and each method has one cutoff for them and the slab. Atoms count as bonded within 1.22 times the sum of their covalent radii plus 0.1 Å, and hollows of different stacking aren't told apart.", "search": "The learned potential PET-MAD began 64 scans, and refined the lowest. Another learned potential climbed from 32 copies of the lowest tops. DFT tried 3 of the lowest paths, and a lower one may exist. Moves between sites and conformers are taken to be faster than the step. One calculator jumped between all these structures, which is the likely cause of any warning on its trajectory's energy.", "known_errors": ["Against 15 barriers of small molecules on Ru, Rh, Ir and NiAl, derived from measurements (three are those of functionals that match molecular beams, one of them RPBE), the mean absolute error was 0.41 eV (46% of the mean size) in rev-vdW-DF2, 0.50 (55%) in r²SCAN+rVV10, 0.35 (39%) in optB88-vdW and 0.16 (18%) in RPBE. On average rev-vdW-DF2 put the 7 from the gas 0.56 eV (77%) too low, the 5 splittings on the surface 0.29 eV (31%) too low and the 3 recombinations 0.28 eV (22%) too high. In rev-vdW-DF2, 29 differences between them of over 0.2 eV (0.87 on average) were 58% off, and 86% had the right sign. So rev-vdW-DF2 missed our pass mark (0.2 eV and 25%, with differences under 50% off and 85% right in sign). RPBE met it. Trends between faces are barely tested. No measured case had a halogen, a precursor or a large ligand, or was on Mo or a silicide.", "In all 26 whole reactions that were checked against tabulated enthalpies (of metal halides, carbonyls and RuO₄), all four methods put the way from the gaseous precursor to the film too far uphill, by a mean 1.6 to 1.9 eV a molecule (47% to 57% of the mean size). Their spread doesn't show this error, and how it's shared among the steps is unknown.", "A random 162 steps were searched again on PET-MAD alone, about three times as hard and from another seed. In rev-vdW-DF2 its top was over 0.1 eV lower (about 14% of a typical barrier) in 24, and that much higher in 11. Only 10 of the lower ones were converged saddles that lead to the products, and those were at most 0.5 eV lower.", "As a test of the program alone, VASP made r²SCAN+rVV10 single points on the same structures for 1099 steps of smaller fragments without spin. Its barriers differed from our DFT code's by a mean 0.004 eV (0.6% of their mean size), and by at most 0.03."], "outcome": "The top is a saddle that was converged on DFT's forces, with a negative curvature along its mode. DFT relaxations from its two sides gave the structures before and after it. Those could stop at 0.05 eV/Å, so either may be a shelf and no true minimum. It's the highest point of a path of several stages, not all of which DFT followed. The reactants are still whole on both sides of this saddle, so it only changes how they're bound. ", "top_above_the_reactants_eV": {"rev-vdW-DF2": 1.25, "r²SCAN+rVV10": 1.39, "optB88-vdW": 1.3, "RPBE": 1.9, "range": "0.65 eV, 45% of their mean size (0.14 eV without RPBE)"}, "top_above_the_free_molecule_eV": {"rev-vdW-DF2": 0.33, "r²SCAN+rVV10": 0.41, "optB88-vdW": 0.31, "RPBE": 2.2, "range": "1.89 eV, 233% of their mean size (0.10 eV without RPBE)", "signs": "agree"}, "reaction_energy_eV": {"rev-vdW-DF2": -1.92, "r²SCAN+rVV10": -2.0, "optB88-vdW": -1.98, "RPBE": -1.5, "range": "0.50 eV, 27% of their mean size (0.08 eV without RPBE)", "signs": "agree"}, "rates": {"about": "By transition-state theory, at kT/h over the highest in free energy of the top and the two sides, with no tunnelling, diffusion or count of equivalent paths. Where two fragments meet, a constant is per site, and is to be multiplied by both coverages. The adsorbate's atoms vibrate harmonically on a rigid slab, with imaginary modes and those under 50 cm⁻¹ raised to that, which understates the entropy of what is loosely bound.", "°C": [200, 300, 400], "forward": {"rev-vdW-DF2_zero_point_change_to_the_top_eV": -0.12, "rev-vdW-DF2_prefactor_over_the_top_at_300_°C_per_s": "1.6e+12", "log10_rate_constant_per_s": {"rev-vdW-DF2": [0.1, 2.2, 3.8], "r²SCAN+rVV10": [-1.3, 1.1, 2.7], "optB88-vdW": [-0.5, 1.8, 3.4], "RPBE": [-6.8, -3.5, -1.1], "range": [6.9, 5.7, 4.9], "range_without_RPBE": [1.4, 1.1, 1.1]}}, "backward": {"rev-vdW-DF2_zero_point_change_to_the_top_eV": -0.13, "rev-vdW-DF2_prefactor_over_the_top_at_300_°C_per_s": "2.2e+11", "log10_rate_constant_per_s": {"rev-vdW-DF2": [-21.0, -15.4, -11.4], "r²SCAN+rVV10": [-23.3, -17.3, -13.0], "optB88-vdW": [-22.3, -16.4, -12.3], "RPBE": [-23.5, -17.5, -13.2], "range": [2.5, 2.1, 1.8], "range_without_RPBE": [2.3, 1.9, 1.6]}}, "from_the_gas": {"about": "Of an ideal gas that is trapped at every collision, and then either leaves or takes this step, on 15 sites a nm².", "collisions_per_site_and_s_at_10_Pa": [5100.0, 4600.0, 4300.0], "log10_chance_per_collision": {"rev-vdW-DF2": [-7.1, -6.4, -6.0], "r²SCAN+rVV10": [-8.0, -7.2, -6.6], "optB88-vdW": [-6.9, -6.3, -5.8], "RPBE": [-27.0, -22.9, -20.0], "range": [20.1, 16.6, 14.2], "range_without_RPBE": [1.1, 0.9, 0.8]}}}, "in_rev-vdW-DF2": {"apart": {"Mo(C6H6)2*": "no bond to the slab", "Mo(C6H6)*": "Mo to 1 Mo and 3 Si", "C6H6*": "no bond to the slab"}, "along_the_path": {"before": {"eV_against_the_top_on_the_structures_mesh": -1.23, "parting_Mo1–C10_Å": 2.28, "bonded": "no bond to the slab"}, "top": {"eV_against_the_top_on_the_structures_mesh": 0.0, "parting_Mo1–C10_Å": 2.33, "bonded": "Mo to 1 Si; C to 1 Mo (×2); H to 1 Mo (×2)"}, "after": {"eV_against_the_top_on_the_structures_mesh": -2.46, "parting_Mo1–C10_Å": 3.22, "bonded": "Mo to 2 Mo and 2 Si; C to 1 Mo (×2); H to 1 Mo (×2)"}}, "at_the_top": {"bonds_to_the_slab_Å": {"Mo1–Si(s)": [2.95], "C12–Mo(s)": [2.52], "H13–Mo(s)": [1.93], "C20–Mo(s)": [2.58], "H21–Mo(s)": [1.93]}, "own_bonds_Å": {"Mo1–C2": 2.41, "Mo1–C4": 2.64, "C2–C4": 1.43, "Mo1–C6": 2.65, "C4–C6": 1.39, "Mo1–C8": 2.35, "C6–C8": 1.44, "Mo1–C10": 2.33, "C8–C10": 1.41, "Mo1–C12": 2.36, "C2–C12": 1.42, "C10–C12": 1.43, "C12–H13": 1.16, "Mo1–C14": 2.25, "Mo1–C16": 2.24, "C14–C16": 1.43, "Mo1–C18": 2.32, "C16–C18": 1.42, "Mo1–C20": 2.37, "C18–C20": 1.42, "C20–H21": 1.15, "Mo1–C22": 2.34, "C20–C22": 1.44, "Mo1–C24": 2.29, "C14–C24": 1.43, "C22–C24": 1.4}, "bader_charge_e": 0.13, "bader_charges_e": {"Mo1": 1.07, "C2": -0.14, "C4": -0.05, "C6": -0.04, "C8": -0.13, "C10": -0.12, "C12": -0.23, "C14": -0.12, "C16": -0.11, "C18": -0.1, "C20": -0.2, "C22": -0.12, "C24": -0.1}, "work_function_eV": {"clean": 4.45, "with_it": 3.15}, "d_band_centre_of_the_bonded_atoms_when_clean_eV": -0.11, "largest_move_of_a_slab_atom_Å": 0.36, "wavenumbers_cm-1": "307i 40 46 55 72 90 119 124 128 190 222 245 282 318 343 364 389 409 430 548 564 576 579 584 590 731 777 778 795 810 832 845 849 871 891 893 921 926 933 965 970 976 983 1038 1045 1116 1121 1132 1138 1264 1270 1298 1299 1350 1365 1380 1406 1413 1418 1443 1456 1490 1498 2221 2330 3026 3036 3070 3078 3085 3088 3092 3099 3106 3111", "structure_Å": "Mo1 0.00 0.00 3.18; C2 2.25 0.85 3.25; H3 3.14 0.39 2.82; C4 2.03 0.82 4.66; H5 2.73 0.28 5.30; C6 0.91 1.43 5.22; H7 0.71 1.34 6.29; C8 -0.08 2.03 4.36; H9 -0.99 2.46 4.78; C10 0.28 2.31 3.03; H11 -0.37 2.96 2.43; C12 1.45 1.72 2.46; H13 2.01 2.28 1.63; C14 -0.70 -0.99 5.08; H15 -0.61 -0.59 6.09; C16 0.37 -1.76 4.53; H17 1.27 -1.94 5.11; C18 0.26 -2.31 3.22; H19 1.07 -2.90 2.80; C20 -0.91 -2.06 2.46; H21 -1.23 -2.88 1.72; C22 -1.97 -1.25 3.01; H23 -2.86 -1.03 2.41; C24 -1.86 -0.72 4.31; H25 -2.66 -0.09 4.70; Si(s) -0.82 0.23 0.36; Mo(s) 1.44 1.55 -0.06; Mo(s) -0.84 -2.38 -0.10"}}, "notes": ["Mo(C6H6)2* is taken as it lands from the gas, with no full bond from its Mo to the slab. A form with one may be much lower, and may be the one in which it lands on another face.", "Whatever has over nine atoms other than H is in a wider cell than the rest. Each energy is taken against its own cell's clean slab.", "In RPBE the reactant lies above the free molecule at this structure, so that method's rates here mean little."], "run_times": ["a search for a fragment's poses with the learned potential PET-MAD (133 atoms): 1,230 s on 16 vCPUs (AMD EPYC).", "a search for a step's saddles with the learned potential PET-MAD (133 atoms): 7,347 s on 16 vCPUs (AMD EPYC).", "rev-vdW-DF2 search for a saddle and its ends in our DFT code, with the learned potential PET-MAD choosing the steps, 2 runs (133 atoms): 1,773 to 11,713 s each on 16 vCPUs (Intel Xeon).", "rev-vdW-DF2 relaxation of a slab in our DFT code (108 atoms): 53 s on 16 vCPUs (Intel Xeon).", "rev-vdW-DF2 single point on a slab in our DFT code, with a search for lower electronic states, 3 runs (108 to 133 atoms): 44 to 1,613 s each on 16 vCPUs (AMD EPYC, Intel Xeon).", "r²SCAN+rVV10 single point on a slab in our DFT code, with a search for lower electronic states, 2 runs (108 to 133 atoms): 270 to 384 s each on 16 vCPUs (AMD EPYC, Intel Xeon).", "optB88-vdW single point on a slab in our DFT code, with a search for lower electronic states, 2 runs (108 to 133 atoms): 103 to 124 s each on 16 vCPUs (Intel Xeon).", "RPBE single point on a slab in our DFT code, with a search for lower electronic states, 2 runs (108 to 133 atoms): 115 to 145 s each on 16 vCPUs (Intel Xeon).", "searches for saddles and their ends with a learned potential, and not DFT (133 atoms): 42 s on one shared H100.", "rev-vdW-DF2 force constants of an adsorbate by finite differences in our DFT code, 5 runs (133 atoms): 695 to 1,839 s each on 16 vCPUs (AMD EPYC, Intel Xeon)."]}